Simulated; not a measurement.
{"formula": "AgBiMo2O8", "space_group": "I-4", "property": "lattice thermal conductivity", "of": {"temperature_K": 600}, "method": {"name": "the phonons' Boltzmann equation with three-phonon, four-phonon and isotope scattering, and wave-like tunnelling between branches, on forces from r²SCAN", "program": "The DFT code, phono3py 4.13 and FourPhonon 1.3, with our own scripts for the force constants", "known_error": "In our tests near 300 K, some in PBEsol, crystals that were too anharmonic for this method or had imaginary modes came out at 0.3 to 4 times the measured value."}, "notes": ["The crystal is taken as perfectly ordered, and any mixing of its elements on one kind of site, as in a solid solution, would usually lower the conductivity, and greatly if their masses differ widely.", "An element's sites are numbered in the order in which the structure lists them.", "Wavevectors q are in the reciprocal axes of the conventional cell.", "The vibrations are calculated without spin–orbit coupling, which can shift them with such heavy atoms.", "The remaining notes are on the crystal's structure and ground state.", "r²SCAN puts Cu's and Ag's filled d levels too high, so such a compound's gap is typically 0.8 to 1.5 eV too narrow, and can close.", "With spin–orbit coupling a gap in r²SCAN is usually too narrow, so it needn't be nearer the real one than the gap without."], "caution": "Some of these results are doubtful; see the notes after them.", "structure": {"cell": {"a": 5.286, "c": 11.486}, "sites": [["Ag", "2a", 0, 0, 0], ["Bi", "2c", 0, 0.5, 0.25], ["Mo", "2b", 0, 0, 0.5], ["Mo", "2d", 0, 0.5, 0.75], ["O", "8g", 0.1443, 0.238, 0.4126], ["O", "8g", 0.1559, 0.7398, 0.8319]], "relaxed_in": "r²SCAN", "starting_structure": "a calculated one from the Open Quantum Materials Database"}, "values": {"conductivity_W_per_m_K": null}, "ground_state": {"method": "r²SCAN", "program": "dft", "energy_above_hull_meV_per_atom": 0, "magnetic_order": "none"}, "notes_on_the_results": {"notes": ["The conductivity isn't settled, since at 600 K the calculated widths of its phonons are on average 18.4% of their frequencies, counting none as over 100%, and we trust this perturbation theory only up to 8%. Without four-phonon scattering, whose calculated rates are unsure once they are so high, the mean width would be 11.7%. The fitted force constants give no imaginary phonon.", "The solution itself came to 0.96 W/(m K), as a mean over directions. That and the figures below may be far off, and count as no values. In our tests, crystals that were too anharmonic mostly came out at 0.4 to 0.9 times their measured conductivities, but CuI at 4 times. The force constants were fitted to the forces in 118 randomly displaced supercells, with Born charges found by perturbation theory with r²SCAN.", "By direction, the solution came to 0.97 W/(m K) in the plane of a and b, and 0.95 along c.", "The heat capacity is 2.86 MJ/(m³ K). In displacements as large as classical thermal motion's, the cubic forces are 21% of the harmonic ones. The strongest bonds set that figure, which says little of a loosely held atom. Over all the modes, most of which carry little heat, the phonons' widths are on average 18.4% of their frequencies, and would be 11.7% without four-phonon scattering. Four-phonon collisions make 32% of the scattering of those that carry the heat.", "Half of the heat is carried by phonons below 66 cm⁻¹, and nine tenths below 368, in a spectrum that reaches 877 and whose widest gap runs from 409 to 722. Half is carried by free paths of over 0.40 nm, in modes that hold 3.4% of the heat capacity. Half is carried by phonons that are faster than 1.7 km/s, and half by those that live longer than 0.35 ps. These medians follow whichever modes still carry the heat, so more scattering can raise them.", "By frequency, in steps of 100 cm⁻¹ from zero, the shares of the heat are 59, 12, 13, 10, 0, 0, 0 and 4%, with 2% above 800. By branch, counted from the lowest at each wavevector, the first 6 carry 17, 21, 11, 2, 3 and 2%, and the other 30 together 45%.", "These are the 8 modes with the largest shares of the heat on this mesh of 810 wavevectors, each with its number of equivalent wavevectors, its frequency, speed and lifetime, and their joint share: branch 1 at q = (1/9, 0, 1/5), ×8, 18 cm⁻¹, 2.0 km/s, 4.5 ps, 3.0%; branch 2 at q = (1/9, 0, 0), ×4, 17 cm⁻¹, 2.8 km/s, 3.1 ps, 2.6%; branch 3 at q = (1/9, 0, 1/5), ×8, 38 cm⁻¹, 4.0 km/s, 0.90 ps, 2.5%; branch 2 at q = (1/9, 0, 1/5), ×8, 21 cm⁻¹, 2.3 km/s, 2.6 ps, 2.5%; branch 1 at q = (1/9, 0, 0), ×4, 14 cm⁻¹, 1.9 km/s, 5.3 ps, 2.1%; branch 3 at q = (1/9, 0, 0), ×4, 31 cm⁻¹, 4.3 km/s, 1.0 ps, 2.1%; branch 3 at q = (0, 0, 1/5), ×2, 24 cm⁻¹, 4.0 km/s, 3.0 ps, 2.0%; branch 2 at q = (1/9, 1/9, 0), ×4, 22 cm⁻¹, 2.5 km/s, 3.4 ps, 2.0%. The modes nearest Γ also stand for the longer waves that the mesh misses, so their shares, and those of the lowest frequencies, depend on the mesh. The four-phonon rates are sampled at random, so the lifetime and share of a mode that is scattered mostly that way can be far off.", "It would be 14% higher without four-phonon scattering, the same with one isotope of each element, and the same by relaxation times, which treat every collision as resisting the flow. Tunnelling between modes gives 76% of it, or 0.73 W/(m K), which is left out of the shares of the heat above. Our own correction for the longest sound waves, which phono3py's mesh samples poorly, gives 2% of the conductivity. In grains of 100 nm, whose walls scatter every phonon, it is 0.96 W/(m K), or 100% as much. That includes 0.73 W/(m K) of tunnelling, which was calculated again with the walls' scattering added to the modes' widths. Of the heat in those grains, tunnelling aside, half is carried below 71 cm⁻¹ and nine tenths below 371, and the lowest three branches carry 48%. With tunnelling, the conductivity within such a grain is 0.96 W/(m K) along a, 0.96 along b and 0.94 along c. Tunnelling isn't calculated again for the mean values without four-phonon scattering and with one isotope of each element, but is held at 0.73 W/(m K).", "By the fitted force constants, the lowest optical mode at Γ is 49 cm⁻¹, moving the atoms mostly along c, with 51% of its kinetic energy on Bi, 26% on Mo (25% on Mo1) and 23% on O (18% on O1); and the lowest mode of the waves that double the cell, at the zone-boundary point q = (0, 0, 1), is 37 cm⁻¹, moving the atoms mostly perpendicular to c, with 68% of its kinetic energy on Bi, 16% on Mo (13% on Mo2) and 15% on O (10% on O2). Under 40 cm⁻¹ the fit can be off by tens of cm⁻¹, and can hide a weak instability. A mode can be low because its atoms are heavy, so these shares needn't show which atom is held most loosely.", "At 600 K its phonons are strongly damped. Heat then also shifts their frequencies, which is left out, and can change the value by a third or more.", "A separate calculation of its harmonic spectrum, by frozen waves, found no imaginary mode at its own wavevectors."]}, "run_times": {"this_property": ["Drawing of randomly displaced supercells: 2 s on 4 vCPUs (Intel Xeon).", "r²SCAN single point, 98 runs: from 7 s (36 atoms, 4 k-points) to 31 s (48 atoms, 2×2×2 k-mesh) on 4 vCPUs (AMD EPYC), summing to 32 min.", "r²SCAN single point, 24 runs: from 7 s (60 atoms, 6 k-points) to 23 s (60 atoms, 12 k-points) on 16 vCPUs (AMD EPYC), summing to 4.3 min.", "r²SCAN DFPT permittivity and Born charges with their ground state (12 atoms, 5×5×5 k-mesh, further k-points of its own for the field's response): 11 s on 16 vCPUs (AMD EPYC).", "phono3py and FourPhonon, phonon Boltzmann transport with three-phonon scattering and randomly sampled four-phonon processes, after a fit of force constants to given forces (12 atoms, 810 three-phonon q-points): 4.0 min on 16 vCPUs (AMD EPYC).", "Together these used 4.4 vCPU-hours."]}}